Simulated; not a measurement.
{"formula": "Ni", "space_group": "P6_3/mmc", "property": "optical response and colour of a metal", "method": {"name": "r²SCAN", "program": "dft", "known_error": "In our tests on 21 metals, its reflectance near 633 nm missed the measured one by 4 percentage points in the median, but by 19 to 28 in copper, TiN and AuAl₂, and in an earlier test by 38 in VN."}, "notes": ["The spectrum is that of independent particles, without local fields or spin–orbit coupling. The free electrons' damping isn't calculated, but taken as 0.1 eV. The transitions between bands are smeared by 0.1 eV, and their lifetimes, which would smooth peaks and dips, are left out.", "A reflectance is a flat surface's at normal incidence, and the colour is that of its mirror reflection in daylight. They and ε are means over polarisations. The film is free-standing and has that mean ε, and the sunlight is AM1.5G. The sphere is far smaller than the wavelength, and a value for a range is a mean over photon energy.", "These are the figures of the magnetic order that is given, and can change much with that order. The plasma energy and colour can be far off if the moments are false.", "The lowest plasmon is taken as the first energy at which ε₁ rises through zero with an ε₂ under 2, or under 5 if that zero is sharp.", "The remaining notes are on the crystal's structure and ground state.", "A real form can lie above another if it is made at high pressure or temperature. DFT can also misrank two forms, as r²SCAN puts rutile above anatase, and hcp Co above bcc.", "r²SCAN can give a metal moments that are too large, or that the real one lacks, and can choose the wrong order."], "values": {"unscreened_plasma_energy_of_free_electrons_eV": 7.16, "least_unscreened_plasma_energy_over_polarisations_eV": 6.82, "polarisation_of_plasmon_and_onset": "none, as they are those of the mean ε", "lowest_plasmon_eV": null, "interband_onset_eV": null, "reflectance_percent": {"450 nm": 66, "550 nm": 70, "633 nm": 72, "650 nm": 73}, "permittivity_at_633_nm": {"ε1": -17, "ε2": 21}, "interband_ε2": {"0.5 eV": 39, "0.75 eV": 29, "1 eV": 30, "1.25 eV": 43, "1.5 eV": 35, "2 eV": 20, "3 eV": 11, "5 eV": 3.6}, "plasmonic_quality_−ε1/ε2_at_633_nm": 0.83, "colour_CIELAB": {"L*": 87, "a*": 0, "b*": 3, "C*": 3}, "sunlight_absorbed_by_an_opaque_piece_percent": 27, "daylight_through_a_10_nm_film_percent": 21, "width_of_hyperbolic_range_eV": 0.0, "absorption_of_a_small_sphere_in_water_um2_per_um3": {"400 to 700 nm": 14, "700 to 1350 nm": 3.4}, "mean_interband_ε2_from_800_to_2500_nm": 34}, "measured": ["Measured on Ni (Fm-3m): plasma energy 4.9 eV."], "structure": {"cell": {"a": 2.446, "c": 4.071}, "sites": [["Ni", "2c", "1/3", "2/3", 0.25]], "relaxed_in": "r²SCAN", "starting_structure": "a calculated one from the Materials Project"}, "ground_state": {"method": "r²SCAN", "program": "dft", "energy_above_hull_meV_per_atom": 47, "magnetic_order": "ferromagnetic"}, "notes_on_the_results": {"notes": ["The free electrons' plasma energy is 7.16 eV (7.3 across c and 6.8 along c). The mean ε₁ first rises through zero at 5.06 eV, but with an ε₂ of 3.8 that is too damped to count as a plasmon. With such a loss a zero counts only if its width is under a fifth of its energy, and this one's is 1.02 eV. The mean ε has no plasmon up to 24 eV. By axis, the lowest plasmons are: none under 8 eV (a zero at 5.11 eV is too damped) across c and 4.98 eV along c.", "Up to 8 eV, the mean ε₂ of the transitions between bands has local peaks of 43 at 1.3 eV and 8.3 at 6.0 eV. It is already over 1 at 0.3 eV, the lowest energy that is looked at, so no onset is given.", "At 633 nm, by axis, ε is −23 + 21i across c and −7.0 + 21i along c. Depending on the polarisation, it reflects 78% across c and 62% along c, a contrast of 16 points.", "Between 0.5 and 5 eV, a small sphere of it in water absorbs with its most prominent peak at 4.65 eV, where its cross-section for each volume is 115 μm² per μm³ and ε is −2.6 + 4.1i for the polarisation that absorbs most. The sphere's plasmon needs ε₁ near −3.5 and a small ε₂.", "From 5.30 eV to 5.52 eV, ε₁ is negative for one polarisation and positive for another, and that is the widest of several such stretches. But to count as hyperbolic it has to be larger in size than ε₂ in both, and no such range is 0.05 eV wide. Within that stretch it comes nearest at 5.40 eV, where ε is −0.25 + 5.2i across c and 0.72 + 5.2i along c.", "The remaining notes are on the crystal's structure and ground state.", "The crystal lies 47 meV per atom above another structure of this formula, a measured one (COD 9013024) in space group Fm-3m."]}, "run_times": {"this_property": ["r²SCAN single point with independent-particle optics (2 atoms, 11,664 k-points, 18 empty bands, spin-polarised): 6.9 min on 4 vCPUs (AMD EPYC)."]}}